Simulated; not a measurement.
{"formula": "WCo8", "space_group": "I4/mmm", "property": "electric field gradients and quadrupole couplings", "method": {"name": "r²SCAN", "program": "dft", "known_error": "In our tests on 74 crystals, none a known magnet or with a U, 83 quadrupole couplings lay typically 10% from the measured ones, but small ones can be far off, and in four salts with nearly degenerate d orbitals Fe's Mössbauer splittings were mostly 1.6 to 3 times too large."}, "notes": ["The gradients are for atoms at rest. Vzz is the tensor's principal value of largest size. A coupling is the size of eQVzz/h, for the isotope's tabulated quadrupole moment Q (Stone, IAEA, INDC(NDS)-0833, 2021). A site's number counts its element's sites in the structure's order.", "Spin–orbit coupling is left out, which can move the gradients at and beside W. In our tests it moved some heavy elements' by next to nothing, and Bi's in Bi₂Se₃ by over half.", "We haven't compared a gradient at W with measurement, so the known error doesn't cover it.", "The gradients are those of the magnetic state, whose order, uneven filling of the orbitals or slight distortion can give a site a gradient or an asymmetry that the structure's symmetry forbids. Where it makes a site's atoms differ, the largest is given. An NQR line leaves out the hyperfine field of that order, which would split it.", "The remaining notes are on the crystal's structure and ground state.", "r²SCAN puts the magnetic metals Cr, Fe and Co too low in energy beside many of their compounds, so one that has been made can seem unstable, most of all where that element is among its competing phases.", "r²SCAN can give a metal moments that are too large, or that the real one lacks, and can choose the wrong order."], "caution": "Some of these results are doubtful; see the notes after them.", "structure": {"cell": {"a": 7.55, "c": 3.564}, "sites": [["W", "2a", 0, 0, 0], ["Co", "8h", 0.3292, 0.3292, 0], ["Co", "8i", 0.3384, 0, 0]], "relaxed_in": "r²SCAN", "starting_structure": "a calculated one from the Alexandria database"}, "values": {"sites": {"W": {"Vzz_1e21_V_per_m2": -8.17, "asymmetry": 0.0}, "Co1": {"Vzz_1e21_V_per_m2": 1.08, "asymmetry": 0.56, "Vzz_axis": "along c", "isotope": "59Co", "quadrupole_coupling_size_MHz": 10.9, "highest_NQR_line_MHz": 2.27}, "Co2": {"Vzz_1e21_V_per_m2": 0.46, "asymmetry": 0.86, "Vzz_axis": "at right angles to c (towards a neighbouring Co)", "isotope": "59Co", "quadrupole_coupling_size_MHz": 4.71, "highest_NQR_line_MHz": 0.928}}}, "ground_state": {"method": "r²SCAN", "program": "dft", "energy_above_hull_meV_per_atom": 148, "magnetic_order": "ferromagnetic"}, "notes_on_the_results": {"notes": ["By Löwdin's projections, Co1's d orbitals hold 7.77 electrons, and dxy + dx²−y² − (dxz + dyz)/2 − dz² is +0.03, with z along the axis of Vzz; Co2's d orbitals hold 7.77 electrons, and dxy + dx²−y² − (dxz + dyz)/2 − dz² is +0.03, with z along the axis of Vzz. These counts move charge from anions to cations, so they compare only between sites with like neighbours, and to about 0.03 electron. A positive imbalance makes Vzz more positive, but uneven p orbitals, which aren't counted, often outweigh it.", "At W, a coarser mesh of k-points may change the gradient by up to a quarter, or by 0.04 × 10²¹ V/m² where it is small.", "Where the asymmetry is near 1, Vzz's sign and axis say little."]}, "run_times": {"this_property": ["r²SCAN single point with electric field gradients, 2 runs (9 atoms, spin-polarised): 66 s (3,993 k-points) and 1.8 min (2,187 k-points) on 16 vCPUs.", "r²SCAN single point (9 atoms, 1,029 k-points, spin-polarised): 4.9 min on 4 vCPUs (Intel Xeon).", "Together these used 65 vCPU-minutes."]}}